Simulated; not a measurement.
{"formula": "Li2SiF6", "space_group": "P321", "property": "band gap", "method": {"name": "HSE06, without phonons or spin–orbit coupling, but for the values that name the coupling", "program": "dft"}, "values": {"band_gap_eV": 11.03, "gap_type": "direct", "valence_top_at": "Γ", "conduction_bottom_at": "Γ", "least_direct_gap_eV": 11.03, "band_gap_with_spin_orbit_eV": 11.03}, "structure": {"cell": {"a": 8.164, "c": 4.505}, "sites": [["Li", "3e", 0.3681, 0, 0], ["Li", "3f", 0.7028, 0, 0.5], ["Si", "1a", 0, 0, 0], ["Si", "2d", "1/3", "2/3", 0.5114], ["F", "6g", 0.0943, 0.197, 0.7869], ["F", "6g", 0.1372, 0.5823, 0.7261], ["F", "6g", 0.2261, 0.4697, 0.2972]], "relaxed_in": "r²SCAN", "starting_structure": "a calculated one from the Materials Project"}, "ground_state": {"method": "r²SCAN", "program": "dft", "energy_above_hull_meV_per_atom": 0, "band_gap_eV": 9.58, "magnetic_order": "none"}, "notes_on_the_results": {"notes": ["Spin–orbit coupling doesn't change the gap in r²SCAN on this structure, and so is taken not to change HSE06's."], "on_the_method": {"known_error": "In our tests on 19 halides to which it gave over 6 eV, HSE06 was 2 eV narrower than the measured gap on average."}}, "run_times": {"this_property": ["HSE06 single point with band energies (27 atoms, 36 k-points, bands at 2 k-points): 27 s on 16 vCPUs (AMD EPYC).", "r²SCAN+SOC single point with band energies (27 atoms, 36 k-points, with a search for the band edges over many further k-points): 49 s on 16 vCPUs (AMD EPYC).", "Together these used 20 vCPU-minutes.", "Of these, the runs added for a study of the band edges with spin–orbit coupling (methods run: r²SCAN+SOC) used 13 vCPU-minutes.", "A calculation may also rest on runs that weren't added for it."]}}